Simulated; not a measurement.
{"formula": "Pd2InSn2", "space_group": "Pmmn", "property": "optical response and colour of a metal", "method": {"name": "r²SCAN", "program": "dft", "known_error": "In our tests on 21 metals, its reflectance near 633 nm missed the measured one by 4 percentage points in the median, but by 19 to 28 in copper, TiN and AuAl₂, and in an earlier test by 38 in VN."}, "notes": ["The spectrum is that of independent particles, without local fields or spin–orbit coupling. The free electrons' damping isn't calculated, but taken as 0.1 eV. The transitions between bands are smeared by 0.1 eV, and their lifetimes, which would smooth peaks and dips, are left out.", "A reflectance is a flat surface's at normal incidence, and the colour is that of its mirror reflection in daylight. They and ε are means over polarisations. The film is free-standing and has that mean ε, and the sunlight is AM1.5G. The sphere is far smaller than the wavelength, and a value for a range is a mean over photon energy.", "The lowest plasmon is taken as the first energy at which ε₁ rises through zero with an ε₂ under 2, or under 5 if that zero is sharp. The strongest peak of energy loss can lie far higher. Over 8 eV ε₁ often grazes zero, so the plasmon can be many eV wide, and another zero could have counted. Its energy hasn't been tested against measurement."], "structure": {"origin_choice": 2, "cell": {"a": 4.614, "b": 4.656, "c": 9.604}, "sites": [["Pd", "2a", 0.25, 0.25, 0.0029], ["Pd", "2a", 0.25, 0.25, 0.6623], ["In", "2b", 0.25, 0.75, 0.8262], ["Sn", "2b", 0.25, 0.75, 0.17], ["Sn", "2b", 0.25, 0.75, 0.5029]], "relaxed_in": "r²SCAN", "starting_structure": "a calculated one from the Alexandria database"}, "values": {"unscreened_plasma_energy_of_free_electrons_eV": 5.48, "least_unscreened_plasma_energy_over_polarisations_eV": 4.31, "polarisation_of_plasmon_and_onset": "along b", "lowest_plasmon_eV": 12.33, "interband_onset_eV": null, "reflectance_percent": {"450 nm": 63, "550 nm": 65, "633 nm": 67, "650 nm": 66}, "permittivity_at_633_nm": {"ε1": -11, "ε2": 26}, "interband_ε2": {"0.5 eV": 58, "0.75 eV": 42, "1 eV": 37, "1.25 eV": 36, "1.5 eV": 30, "2 eV": 24, "3 eV": 9.8, "5 eV": 7.6}, "plasmonic_quality_−ε1/ε2_at_633_nm": 0.45, "colour_CIELAB": {"L*": 85, "a*": 0, "b*": 2, "C*": 2}, "sunlight_absorbed_by_an_opaque_piece_percent": 33, "daylight_through_a_10_nm_film_percent": 20, "width_of_hyperbolic_range_eV": 0.0, "absorption_of_a_small_sphere_in_water_um2_per_um3": {"400 to 700 nm": 16, "700 to 1350 nm": 4.2}, "mean_interband_ε2_from_800_to_2500_nm": 39}, "ground_state": {"method": "r²SCAN", "program": "dft", "energy_above_hull_meV_per_atom": 62, "magnetic_order": "none"}, "notes_on_the_results": {"notes": ["The free electrons' plasma energy is 5.48 eV (6.0 along a, 6.0 along b and 4.3 along c). The plasmon is given for light polarised along b, where the crystal conducts best. With the transitions between bands, the lowest plasmon lies at 12.33 eV, where that polarisation's ε₁ rises through zero and ε₂, with the free electrons' part, is 1.1.", "For light polarised along b, the ε₂ of the transitions between bands is already over 1 at 0.3 eV, the lowest energy that is looked at, so no onset is given. A clear window, in which it stays under 1 just above the plasmon, is looked for only where the plasmon lies under 5 eV.", "At 633 nm, depending on the polarisation, it reflects 67% along a, 63% along b and 70% along c, a contrast of 7 points.", "The absorption of a small sphere of it in water has no strong, clear peak between 0.5 and 5 eV, but rises to 65 μm² per μm³ by 5 eV. The sphere's plasmon needs ε₁ near −3.5 and a small ε₂."]}, "run_times": {"this_property": ["r²SCAN single point with independent-particle optics (10 atoms, 294 k-points, 147-point k-mesh for the optics, 160 bands, k·p interpolation between the k-points): 85 s on 4 vCPUs (AMD EPYC)."]}}